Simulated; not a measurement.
{"formula": "Zn2InCr3S8", "space_group": "R-3m", "property": "magnetic ground state among collinear orders", "method": {"name": "r²SCAN", "program": "dft", "known_error": "On insulators without a U in our tests, it told rightly whether a magnet has a net moment or is an antiferromagnet in 124 of 135, missed measured ordered moments by 0.4 μB on average, and gave an order to 9 of 22 that really have none. Its competing phases and elements may have used one too. Put on one zero, their energies agreed within 0.13 meV per atom in nine of ten, but about one magnetic run in fifty ended in another state."}, "notes": ["The moments are spins alone, and a site's is that within a sphere whose radius is about 0.4 of its atom's shortest bond.", "A label such as S1 counts that element's sites, in the structure's order."], "caution": "Some of these results are doubtful; see the notes after them.", "structure": {"cell": {"a": 7.165, "c": 17.744}, "sites": [["Zn", "6c", 0, 0, 0.3758], ["In", "3a", 0, 0, 0], ["Cr", "9d", 0.5, 0, 0.5], ["S", "6c", 0, 0, 0.2409], ["S", "18h", 0.1593, 0.8407, 0.0922]], "relaxed_in": "r²SCAN", "starting_structure": "a calculated one, made by putting other elements into a structure from the Materials Project or the Crystallography Open Database and relaxing it with the learned potential PET-OMat"}, "values": {"magnetic_order": "antiferromagnetic", "kind_of_order_is_decided_in_this_method": true, "net_moment_μB_per_formula_unit": 0.0, "site_moments_μB": {"Cr": [2.77, -2.77], "S1": [0.07, -0.07], "S2": [0.05, -0.05]}, "list_of_orders": [{"order": "the ground state's order (spins opposed in none of the Cr–Cr pairs at 3.58 Å, none at 6.21 Å and all at 6.27 Å)", "energy_meV_per_magnetic_atom": -8.4}, {"order": "parallel spins", "energy_meV_per_magnetic_atom": 0}, {"order": "spins opposed in 1/3 of the Cr–Cr pairs at 3.58 Å, 2/3 at 6.21 Å and 1/3 at 6.27 Å", "energy_meV_per_magnetic_atom": 4.0}, {"order": "spins opposed in 2/3 of the Cr–Cr pairs at 3.58 Å, 1/3 at 6.21 Å and 2/3 at 6.27 Å", "energy_meV_per_magnetic_atom": 13.1}]}, "ground_state": {"method": "r²SCAN", "program": "dft", "energy_above_hull_meV_per_atom": 22}, "notes_on_the_results": {"notes": ["By their coarse meshes of k-points, the list's energies can be several meV off.", "Spins are parallel out to 6.21 Å, and opposed in all of the Cr–Cr pairs at 6.27 Å and in none at 7.17 Å. The spins form alternating (001) layers, 5.9 Å apart.", "This is the lowest state found from eight collinear starts. The list's distances and energies, per Cr, are from rougher runs with fewer k-points, on the structure relaxed from parallel spins. With the full k-points, and relaxed only where that promised a gain, this state lies 8.5 meV per Cr below parallel spins. Relaxing this order promised next to no gain, so its structure is the one to which the parallel start relaxed. The list leaves out further states, from +13.8 up.", "Without a U, the gap in r²SCAN of a compound with moments on an open d shell can be several times too narrow."]}}